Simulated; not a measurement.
{"formula": "Y2Pt4CuP3", "space_group": "P-4m2", "property": "optical response and colour of a metal", "method": {"name": "r²SCAN", "program": "dft", "known_error": "In our tests on 21 metals, its reflectance near 633 nm missed the measured one by 4 percentage points in the median, but by 19 to 28 in copper, TiN and AuAl₂, and in an earlier test by 38 in VN."}, "notes": ["The spectrum is that of independent particles, without local fields or spin–orbit coupling. The free electrons' damping isn't calculated, but taken as 0.1 eV. The transitions between bands are smeared by 0.1 eV, and their lifetimes, which would smooth peaks and dips, are left out.", "A reflectance is a flat surface's at normal incidence, and the colour is that of its mirror reflection in daylight. They and ε are means over polarisations. The film is free-standing and has that mean ε, and the sunlight is AM1.5G. The sphere is far smaller than the wavelength, and a value for a range is a mean over photon energy.", "The lowest plasmon is taken as the first energy at which ε₁ rises through zero with an ε₂ under 2, or under 5 if that zero is sharp. The strongest peak of energy loss can lie far higher. Over 8 eV ε₁ often grazes zero, so the plasmon can be many eV wide, and another zero could have counted. Its energy hasn't been tested against measurement."], "structure": {"cell": {"a": 4.181, "c": 9.663}, "sites": [["Y", "2g", 0, 0.5, 0.2493], ["Pt", "1a", 0, 0, 0], ["Pt", "1b", 0.5, 0.5, 0], ["Pt", "2g", 0, 0.5, 0.6283], ["Cu", "1c", 0.5, 0.5, 0.5], ["P", "1d", 0, 0, 0.5], ["P", "2g", 0, 0.5, 0.8649]], "relaxed_in": "r²SCAN", "starting_structure": "a calculated one from the Alexandria database"}, "values": {"unscreened_plasma_energy_of_free_electrons_eV": 3.86, "least_unscreened_plasma_energy_over_polarisations_eV": 2.61, "polarisation_of_plasmon_and_onset": "across c", "lowest_plasmon_eV": 18.35, "interband_onset_eV": null, "reflectance_percent": {"450 nm": 40, "550 nm": 43, "633 nm": 44, "650 nm": 44}, "permittivity_at_633_nm": {"ε1": 4.1, "ε2": 14}, "interband_ε2": {"0.5 eV": 59, "0.75 eV": 37, "1 eV": 18, "1.25 eV": 14, "1.5 eV": 18, "2 eV": 14, "3 eV": 11, "5 eV": 7.9}, "colour_CIELAB": {"L*": 72, "a*": 0, "b*": 3, "C*": 3}, "sunlight_absorbed_by_an_opaque_piece_percent": 49, "daylight_through_a_10_nm_film_percent": 32, "width_of_hyperbolic_range_eV": 0.0, "absorption_of_a_small_sphere_in_water_um2_per_um3": {"400 to 700 nm": 16, "700 to 1350 nm": 8.2}, "mean_interband_ε2_from_800_to_2500_nm": 27}, "ground_state": {"method": "r²SCAN", "program": "dft", "energy_above_hull_meV_per_atom": 142, "magnetic_order": "none"}, "notes_on_the_results": {"notes": ["The free electrons' plasma energy is 3.86 eV (4.4 across c and 2.6 along c). The plasmon is given for light polarised across c, where the crystal conducts best. That polarisation's ε₁ first rises through zero at 1.31 eV, but with an ε₂ of 12 that is too damped to count as a plasmon. The lowest zero that is sharp, or has little loss, is the plasmon at 18.35 eV.", "For light polarised across c, the ε₂ of the transitions between bands is already over 1 at 0.3 eV, the lowest energy that is looked at, so no onset is given. A clear window, in which it stays under 1 just above the plasmon, is looked for only where the plasmon lies under 5 eV.", "At 633 nm, depending on the polarisation, it reflects 42% across c and 50% along c, a contrast of 8 points.", "Between 0.5 and 5 eV, a small sphere of it in water absorbs with its most prominent peak at 1.25 eV, where its cross-section for each volume is 9.5 μm² per μm³ and ε is −2.4 + 12i for the polarisation that absorbs most. By 5 eV that cross-section has risen further, to 51. The sphere's plasmon needs ε₁ near −3.5 and a small ε₂.", "From 1.57 eV to 1.86 eV, ε₁ is negative for one polarisation and positive for another, and that is the widest of several such stretches. But to count as hyperbolic it has to be larger in size than ε₂ in both, and no such range is 0.05 eV wide. Within that stretch it comes nearest at 1.68 eV, where ε is 2.4 + 12i across c and −2.5 + 21i along c."]}, "run_times": {"this_property": ["r²SCAN single point with independent-particle optics (10 atoms, 384 k-points, 192-point k-mesh for the optics, 148 bands, k·p interpolation between the k-points): 2.7 min on 4 vCPUs (Intel Xeon)."]}}